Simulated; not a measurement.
{"formula": "Pd5SnSb", "space_group": "P4/mmm", "property": "plasma frequency and Fermi velocity", "method": {"name": "r²SCAN", "program": "The DFT code and BoltzTraP2 26.3.1", "known_error": "In our tests on 28 metals, its plasma frequencies missed the measured ones by 13% in the median and were mostly too high, most of all in the magnets Fe and FeSn, at 1.7 and 2.6 times the measured."}, "notes": ["BoltzTraP2 interpolated the bands from 405 irreducible k-points. The sums over the Fermi surface are at 300 K, without spin–orbit coupling. The plasma frequency is Drude's, unscreened. All electrons are taken to have one mean free path λ, which isn't calculated. Correlations that make electrons heavier are left out."], "structure": {"cell": {"a": 4.051, "c": 7.4}, "sites": [["Pd", "1a", 0, 0, 0], ["Pd", "4i", 0, 0.5, 0.2671], ["Sn", "1c", 0.5, 0.5, 0], ["Sb", "1b", 0, 0, 0.5]], "relaxed_in": "r²SCAN", "starting_structure": "a calculated one from the Alexandria database"}, "values": {"plasma_frequency_eV": 4.4, "rms_fermi_velocity_1e5_m_per_s": 5.84, "resistivity_times_mean_free_path_1e-16_ohm_m2": 15.8, "lowest_plasma_frequency_eV": 4.17, "highest_plasma_frequency_eV": 4.83, "resistivity_times_mean_free_path_along_best_axis_1e-16_ohm_m2": 14.0, "resistivity_times_mean_free_path_along_worst_axis_1e-16_ohm_m2": 16.9}, "ground_state": {"method": "r²SCAN", "program": "dft", "energy_above_hull_meV_per_atom": 10, "magnetic_order": "none"}, "notes_on_the_results": {"notes": ["The plasma frequency is 4.17 eV in the ab plane and 4.83 along c, with a root mean square of 4.40. On their own k-mesh, these sums have 0.38 states per eV and atom at the Fermi level.", "The resistivity times λ is 16.9 × 10⁻¹⁶ Ω m² in the ab plane and 14.0 along c, with a harmonic mean of 15.8."]}, "run_times": {"this_property": ["r²SCAN single point with band energies, 2 runs (7 atoms, 384 k-points): 17 s (bands at 72 k-points) and 20 s (bands at 168 k-points) on 4 vCPUs (AMD EPYC).", "r²SCAN single point with band energies, 3 runs (7 atoms, 384 k-points): from 11 s to 13 s (both of those: bands at 320 k-points) on 16 vCPUs (AMD EPYC), summing to 36 s.", "BoltzTraP2, band interpolation and Boltzmann transport, 3 runs (7 atoms, 5 bands): from 9 s (72 irreducible k-points) to 10 s (168 irreducible k-points) on 4 vCPUs (AMD EPYC), summing to 28 s.", "Together these used 14 vCPU-minutes."]}}